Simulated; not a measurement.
{"formula": "AuTe2S", "space_group": "P-1", "property": "optical response and colour of a metal", "method": {"name": "r²SCAN+rVV10", "program": "dft", "known_error": "In our tests on 21 metals, its reflectance near 633 nm missed the measured one by 4 percentage points in the median, but by 19 to 28 in copper, TiN and AuAl₂, and in an earlier test by 38 in VN."}, "notes": ["The spectrum is that of independent particles, without local fields or spin–orbit coupling. The free electrons' damping isn't calculated, but taken as 0.1 eV. The transitions between bands are smeared by 0.1 eV, and their lifetimes, which would smooth peaks and dips, are left out.", "A reflectance is a flat surface's at normal incidence, and the colour is that of its mirror reflection in daylight. They and ε are means over polarisations. The film is free-standing and has that mean ε, and the sunlight is AM1.5G. The sphere is far smaller than the wavelength, and a value for a range is a mean over photon energy.", "r²SCAN+rVV10 puts the filled d bands of Au too high, so any transitions from them begin too low, in a true metal by some tenths of an eV. Local fields would change ε most for light polarised perpendicular to its layers.", "The lowest plasmon is taken as the first energy at which ε₁ rises through zero with an ε₂ under 2, or under 5 if that zero is sharp. The strongest peak of energy loss can lie far higher. Over 8 eV ε₁ often grazes zero, so the plasmon can be many eV wide, and another zero could have counted. Its energy hasn't been tested against measurement."], "values": {"unscreened_plasma_energy_of_free_electrons_eV": 3.01, "least_unscreened_plasma_energy_over_polarisations_eV": 1.82, "polarisation_of_plasmon_and_onset": "in the direction in which the crystal conducts best", "lowest_plasmon_eV": 17.32, "interband_onset_eV": null, "reflectance_percent": {"450 nm": 53, "550 nm": 54, "633 nm": 51, "650 nm": 50}, "permittivity_at_633_nm": {"ε1": 8.6, "ε2": 20}, "interband_ε2": {"0.5 eV": 26, "0.75 eV": 21, "1 eV": 18, "1.25 eV": 16, "1.5 eV": 18, "2 eV": 20, "3 eV": 16, "5 eV": 6.0}, "colour_CIELAB": {"L*": 78, "a*": -2, "b*": 1, "C*": 2}, "sunlight_absorbed_by_an_opaque_piece_percent": 50, "daylight_through_a_10_nm_film_percent": 23, "width_of_hyperbolic_range_eV": 0.0, "absorption_of_a_small_sphere_in_water_um2_per_um3": {"400 to 700 nm": 11, "700 to 1350 nm": 4.2}, "mean_interband_ε2_from_800_to_2500_nm": 19}, "structure": {"cell": {"a": 4.105, "b": 6.654, "c": 8.613, "alpha": 106.85, "beta": 95.83, "gamma": 105.03}, "sites": [["Au", "2i", 0.1124, 0.2566, 0.0733], ["Te", "2i", 0.2982, 0.6941, 0.7063], ["Te", "2i", 0.516, 0.2215, 0.85], ["S", "2i", 0.1836, 0.2847, 0.6143]], "relaxed_in": "r²SCAN+rVV10", "starting_structure": "a calculated one from the Alexandria database"}, "ground_state": {"method": "r²SCAN+rVV10", "program": "dft", "energy_above_hull_meV_per_atom": 121, "magnetic_order": "none"}, "notes_on_the_results": {"notes": ["The free electrons' plasma energy is 3.01 eV (4.5 at 44° from a, 2.0 nearly perpendicular to the ac plane and 1.8 at 39° from c). The plasmon is given for light polarised in the direction in which the crystal conducts best. That polarisation's ε₁ first rises through zero at 1.03 eV, but with an ε₂ of 29 that is too damped to count as a plasmon. The lowest zero that is sharp, or has little loss, is the plasmon at 17.32 eV.", "Up to 8 eV, the mean ε₂ of the transitions between bands has a local peak of 21 at 2.1 eV. For light polarised in the direction in which the crystal conducts best, the ε₂ of the transitions between bands is already over 1 at 0.3 eV, the lowest energy that is looked at, so no onset is given. A clear window, in which it stays under 1 just above the plasmon, is looked for only where the plasmon lies under 5 eV.", "At 633 nm, by axis, ε is −10 + 32i at 48° from c, 14 + 8.5i at 42° from a and 22 + 19i perpendicular to the ac plane. Depending on the polarisation, the reflectance runs from 37 to 67%, a contrast of 29 points by the unrounded values.", "The absorption of a small sphere of it in water has no strong, clear peak between 0.5 and 5 eV, but rises to 88 μm² per μm³ by 5 eV. The sphere's plasmon needs ε₁ near −3.5 and a small ε₂.", "From 1.67 eV to 5.52 eV, ε₁ is negative for one polarisation and positive for another, and that is the widest of several such stretches. But to count as hyperbolic it has to be larger in size than ε₂ in both, and no such range is 0.05 eV wide. Within that stretch it comes nearest at 2.37 eV, where ε is −12 + 16i at 47° from c and 12 + 16i at 51° from a."]}, "run_times": {"this_property": ["r²SCAN+rVV10 single point with independent-particle optics (8 atoms, 336 k-points, 168-point k-mesh for the optics, 117 bands, k·p interpolation between the k-points): 55 s on 16 vCPUs (AMD EPYC)."]}}